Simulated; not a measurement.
{"formula": "Zr5Ge3", "space_group": "P6_3/mcm", "property": "relaxed structure and ground state", "method": {"name": "SCAN", "program": "VASP 6.6.1", "in_general": "The crystal is relaxed with density functional theory in VASP, a plane-wave PAW code, using SCAN, a meta-GGA functional, with spin. DFT starts from a learned potential's guess (PET-MAD or PET-OMat) where that lies near the starting structure, and from the starting structure too where the guess goes far. A few collinear magnetic orders are tried wherever a moment survives, and the relaxation keeps the starting symmetry unless such an order lowers it. All this is at 0 K, for perfectly ordered crystals, without zero-point energy, spin–orbit coupling, a Hubbard U or long-range dispersion forces. VASP gives the energies, forces and stresses, and our own optimiser moves the atoms and the cell, with the stress corrected for the finite cutoff."}, "values": {"volume_Å3_per_atom": 19.71, "density_g_per_cm3": 7.1, "formation_energy_eV_per_atom": -0.902, "band_gap_eV": 0.0, "magnetic_order": "none"}, "structure": {"cell": {"a": 8.065, "c": 5.599}, "sites": [["Zr", "4d", "1/3", "2/3", 0], ["Zr", "6g", 0.2537, 0, 0.25], ["Ge", "6g", 0.6117, 0, 0.25]], "relaxed_in": "SCAN", "starting_structure": "a calculated one from the Materials Project", "before_relaxation": {"space_group": "P6_3/mcm", "cell": {"a": 8.077, "c": 5.62}, "sites": [["Zr", "4d", "1/3", "2/3", 0], ["Zr", "6g", 0.2541, 0, 0.25], ["Ge", "6g", 0.6119, 0, 0.25]]}}, "notes_on_the_results": {"notes": ["Relaxed Zr₅Ge₃: space group P6_3/mcm, 16 atoms in the primitive cell, 19.71 Å³ per atom, 7.10 g/cm³", "Neighbours: Zr1 has 8 Zr (2 at 2.80 and 6 at 3.37 Å) and 6 Ge at 2.86 Å. Zr2 has 5 Ge (2 at 2.75, 1 at 2.89 and 2 at 3.00 Å) and 10 Zr (4 at 3.37, 4 at 3.47 and 2 at 3.54 Å). Ge has 9 Zr at 2.75 to 3.00 Å. The shortest Ge–Ge distance is 3.33 Å.", "Formation energy: −0.902 eV per atom, from ω-Zr (space group P6/mmm; SCAN puts this form 15 meV per atom lower than hcp Zr) and Ge (space group Fd-3m).", "Magnetism: no moments. No lower state came from starting with parallel spins.", "Band gap (SCAN): none, so it is a metal. The density of states at the Fermi level, averaged over about 0.1 eV, is 0.43 per eV per atom."]}, "run_times": {"this_calculation": ["VASP, SCAN single point, 2 runs (16 atoms, light settings): 8.6 min (96 k-points) and 14 min (36 k-points, spin-polarised) on 4 vCPUs (Intel Xeon).", "VASP, SCAN single point, 2 runs (16 atoms): 7.5 min (175 k-points) and 13 min (96 k-points, spin-polarised, light settings) on 16 vCPUs (AMD EPYC).", "The learned potential PET-OMat, finite-difference Hessian to precondition DFT's relaxation, 2 runs (16 atoms): 7 to 13 s each on 4 vCPUs.", "VASP, SCAN relaxation, 2 runs (16 atoms): 12 min (96 k-points, 4 steps) and 12 min (175 k-points, 3 steps) on 16 vCPUs.", "VASP, SCAN single point with band energies (16 atoms, 175 k-points, bands at 68 k-points): 12 min on 16 vCPUs (AMD EPYC).", "Together these used 16 vCPU-hours."]}}